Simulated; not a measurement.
{"material": "amorphous SiO₂/largely crystalline HfO₂ with an oxide layer of 75% La and 25% Hg", "family": "dipole layers between amorphous silica and largely crystalline hafnia", "design": {"dopant": "La", "codopant": "Hg", "share": 25}, "added_cations_1e14_per_cm2": {"Hg": 1.81, "La": 5.44}, "method": "Learned potentials made this structure. NEP89 quenched the two films, and PET-MAD relaxed them, and then, with every mass set to 25 u, melted the middle of the stack at 5000 K, held it at 3200 K for 4.5 ps, cooled it to 1400 K in 9 ps and then to 100 K, and relaxed it. r²SCAN at 500 eV (PAW, Γ point, dipole correction) then relaxed it for up to 12 steps, towards 0.12 eV/Å. Atoms tagged 0 stayed where the potentials put them, and those tagged 2 moved as one body. The undoped stacks' and crystalline oxides' values were calculated beforehand in the DFT code, with the same PAW files. A threshold shift is the vacuum step of a blank, which is the same stack with a layer of HfO₂, less this stack's.", "check_against_measurements": "This method missed its check: for six elements, differences between mean shifts were 0.32 V off, where 0.25 was allowed and predicting no change gives 0.44. That supports a large change's direction, and not its size. The other quantities are unchecked. No measured shift was compared for Hg.", "limits": "There is no silicon channel, gate metal or fixed charge, and the layer was put at the interface by hand. The potentials have no explicit long-range electrostatics. PET-MAD's energies favour large dipoles more than r²SCAN's do, so it probably exaggerates differences between layers. The slab's free faces can set its gap. The melt's height is fixed by an assumed volume for each oxide, which the added thickness mostly repeats.", "note": "This is one small glass. Its step scatters from glass to glass by 0.6 to 1.2 V, depending on the layer, so only the mean of many is a prediction. A state's shares are as the DFT code divides it among the atoms, and another division would give other shares.", "zero_of_the_shifts": "The blank only adds HfO₂ to HfO₂, which should shift nothing, yet its vacuum step lies 0.26 ± 0.05 V from that of the stack with no layer, for an unknown cause. So the zero of these shifts is unsure by about that much, and those from the blank were mostly more negative than the measured ones.", "threshold_shift_of_all_cells_V": {"mean": -0.756, "standard_error": 0.068, "cells": 102, "mean_from_the_stack_with_no_layer": -0.483}, "left_out_of_the_mean_because": "the gap was under 0.2 eV", "r2SCAN": {"vacuum_step_hafnia_less_silica_eV": -1.196, "slab_gap_eV": 0.021, "highest_filled_state_shares": {"O": 0.95, "Si": 0.04, "Hf": 0.0, "La": 0.0, "Hg": 0.01}, "lowest_empty_state_shares": {"O": 0.94, "Si": 0.0, "Hf": 0.03, "La": 0.03, "Hg": 0.0}, "threshold_shift_V": 0.312, "largest_force_left_eV_per_angstrom": 0.069, "dopants": {"Hg": {"effective_coordination_number": 1.8, "oxygen_bond_angstrom": 2.309, "share_of_its_oxygens_on_Si": 0.25, "share_of_its_oxygens_on_Hf": 0.75}, "La": {"effective_coordination_number": 5.95, "oxygen_bond_angstrom": 2.449, "share_of_its_oxygens_on_Si": 0.26, "share_of_its_oxygens_on_Hf": 0.74}}, "Si_O_Si_bridges": 45, "oxygens_on_one_Si": 6, "O_O_bonds": 0}, "structure_from_the_learned_potentials": {"cell_angstrom": [10.5, 10.5, 29.0], "elements": "O Si O O O O Si O O O Si O O Si O O Si Si Si O O Si O O O Si Si O Si O O O Si O O Si Si O O Si O Si O Si O O O O Si Si O O Si O O Si O O Si O O O O O O O Si O O O Si O O O Hf O O O O O Hf O O Hf O O Hf O O O Hf O O O Hf O O O Hf O Hf O O O O O O O O O O O Hf O O Hf Hf Hf O O Hf O O Hf Hf Hf Hf Hf Hf Hf O O O Hf Hf Hf O O O O O O Hf O O La La O O O O O La O Hg Hg O La O La O O La", "tags": "0100100010110011011101001011001101001001100010000001001000010111011011111122122211121122122121122121112221121222221121222221212221111111211112121111111111111111111", "positions_angstrom": [[7.891, 5.193, 6.176], [9.265, 1.73, 10.21], [6.822, 0.282, 7.906], [1.609, 0.13, 7.856], [1.871, 1.533, 10.155], [0.536, 1.276, 5.735], [8.693, 3.921, 6.84], [8.406, 7.182, 7.877], [6.401, 6.904, 12.381], [0.491, 7.145, 7.77], [8.932, 4.617, 10.014], [7.757, 1.852, 9.704], [2.058, 3.404, 5.226], [9.74, 7.282, 8.816], [9.732, 6.06, 9.938], [7.264, 9.184, 9.778], [4.563, 2.6, 8.115], [2.826, 7.651, 11.331], [2.395, 4.857, 11.294], [7.676, 4.886, 11.015], [5.439, 8.671, 7.609], [8.644, 9.36, 10.617], [3.94, 5.146, 5.087], [1.858, 6.798, 5.497], [2.58, 5.072, 9.699], [4.308, 0.776, 5.786], [7.136, 5.39, 12.499], [1.326, 7.986, 11.714], [6.03, 9.64, 8.76], [7.02, 7.79, 5.703], [6.086, 9.67, 12.308], [3.993, 0.93, 11.784], [7.302, 1.797, 8.172], [9.766, 8.646, 9.69], [4.41, 7.724, 5.342], [0.564, 7.515, 6.173], [6.971, 8.365, 12.8], [9.622, 7.086, 5.545], [4.414, 2.258, 5.037], [3.247, 2.063, 10.874], [3.209, 6.138, 12.029], [1.221, 1.483, 8.659], [6.127, 2.892, 8.212], [3.434, 6.524, 5.823], [8.468, 5.661, 13.422], [3.928, 3.719, 7.16], [5.436, 10.142, 5.429], [4.317, 1.161, 7.378], [8.194, 6.815, 6.297], [3.628, 3.622, 5.571], [8.135, 2.38, 6.888], [2.972, 3.381, 11.786], [0.884, 2.815, 6.155], [3.536, 6.479, 7.433], [10.134, 1.383, 8.904], [1.424, 10.497, 6.234], [8.848, 4.271, 8.401], [2.868, 0.084, 5.498], [5.616, 8.594, 5.992], [9.64, 3.242, 10.7], [0.703, 9.109, 5.916], [2.873, 7.627, 16.024], [0.912, 4.913, 11.924], [4.907, 10.03, 9.858], [10.112, 3.799, 6.067], [4.12, 2.529, 9.634], [3.723, 6.153, 9.024], [1.507, 2.741, 7.672], [5.183, 5.701, 9.38], [8.448, 8.558, 12.051], [4.705, 9.982, 11.477], [3.203, 7.545, 9.769], [6.967, 8.659, 19.974], [10.185, 0.352, 20.23], [10.082, 0.634, 22.433], [8.335, 10.018, 22.146], [7.831, 9.771, 17.412], [6.583, 9.696, 23.958], [8.334, 7.294, 21.954], [8.33, 2.044, 21.947], [2.845, 2.966, 16.81], [6.705, 0.867, 20.309], [8.395, 1.707, 18.532], [4.832, 8.548, 23.535], [1.427, 7.19, 18.342], [9.523, 8.544, 19.374], [1.331, 8.55, 23.539], [1.331, 4.771, 22.149], [7.167, 8.383, 14.417], [4.832, 10.019, 22.144], [8.331, 3.295, 23.533], [1.628, 5.487, 14.592], [8.333, 4.769, 22.147], [0.134, 2.913, 19.463], [8.221, 6.894, 19.68], [3.083, 2.003, 23.903], [3.087, 7.254, 23.911], [4.841, 9.766, 16.133], [6.582, 5.883, 22.438], [2.855, 8.686, 20.216], [1.22, 6.432, 16.393], [10.171, 7.207, 15.41], [4.83, 4.77, 22.148], [6.579, 7.255, 23.906], [6.581, 2.003, 23.901], [3.239, 5.758, 20.366], [7.449, 6.722, 17.894], [4.828, 7.295, 21.951], [8.275, 3.504, 16.102], [4.83, 2.044, 21.947], [10.078, 2.002, 23.906], [1.331, 10.02, 22.146], [3.082, 0.634, 22.432], [1.329, 7.297, 21.957], [0.924, 2.288, 17.054], [7.731, 2.838, 20.017], [8.333, 8.547, 23.537], [4.642, 1.607, 19.369], [3.081, 9.696, 23.959], [1.328, 2.047, 21.949], [4.83, 3.295, 23.533], [10.084, 9.694, 23.962], [10.079, 7.252, 23.915], [9.624, 3.241, 17.651], [10.081, 5.885, 22.441], [0.956, 8.098, 19.975], [1.33, 3.297, 23.535], [6.584, 0.632, 22.431], [3.081, 5.885, 22.44], [8.242, 10.152, 19.316], [10.195, 6.263, 20.345], [1.957, 10.285, 18.007], [5.863, 3.263, 19.591], [6.762, 9.8, 15.819], [4.846, 8.523, 20.105], [3.463, 9.032, 17.399], [6.581, 4.443, 23.961], [6.545, 6.005, 20.385], [4.765, 10.146, 18.854], [8.433, 4.366, 18.996], [4.686, 2.145, 17.312], [10.081, 4.442, 23.963], [1.339, 1.245, 19.313], [3.08, 4.443, 23.963], [7.343, 0.938, 14.892], [8.204, 5.926, 15.973], [1.502, 4.808, 19.447], [3.676, 3.356, 15.011], [10.395, 5.063, 17.208], [9.193, 0.351, 11.099], [3.021, 0.841, 20.4], [3.776, 8.782, 11.999], [5.225, 5.358, 18.537], [5.726, 5.145, 16.15], [0.61, 3.515, 13.693], [9.222, 1.916, 14.428], [2.772, 4.903, 17.186], [5.992, 2.931, 15.328], [2.869, 2.765, 18.933], [0.002, 6.829, 13.081], [6.102, 4.459, 13.319], [4.559, 7.596, 18.386], [3.996, 5.666, 14.596]]}, "structure_after_r2SCAN": {"cell_angstrom": [10.5, 10.5, 29.0], "elements": "O Si O O O O Si O O O Si O O Si O O Si Si Si O O Si O O O Si Si O Si O O O Si O O Si Si O O Si O Si O Si O O O O Si Si O O Si O O Si O O Si O O O O O O O Si O O O Si O O O Hf O O O O O Hf O O Hf O O Hf O O O Hf O O O Hf O O O Hf O Hf O O O O O O O O O O O Hf O O Hf Hf Hf O O Hf O O Hf Hf Hf Hf Hf Hf Hf O O O Hf Hf Hf O O O O O O Hf O O La La O O O O O La O Hg Hg O La O La O O La", "tags": "0100100010110011011101001011001101001001100010000001001000010111011011111122122211121122122121122121112221121222221121222221212221111111211112121111111111111111111", "positions_angstrom": [[7.891, 5.193, 6.176], [9.256, 1.764, 10.206], [6.822, 0.282, 7.906], [1.609, 0.13, 7.856], [1.861, 1.547, 10.156], [0.536, 1.276, 5.735], [8.693, 3.921, 6.84], [8.406, 7.182, 7.877], [6.304, 7.051, 12.192], [0.491, 7.145, 7.77], [8.916, 4.638, 9.986], [7.747, 1.854, 9.704], [2.058, 3.404, 5.226], [9.74, 7.282, 8.816], [9.732, 6.081, 9.944], [7.254, 9.18, 9.771], [4.563, 2.6, 8.115], [2.892, 7.736, 11.216], [2.384, 4.912, 11.207], [7.585, 4.96, 10.845], [5.439, 8.671, 7.609], [8.647, 9.406, 10.568], [3.94, 5.146, 5.087], [1.858, 6.798, 5.497], [2.594, 5.131, 9.615], [4.308, 0.776, 5.786], [7.056, 5.536, 12.29], [1.378, 8.097, 11.445], [6.03, 9.64, 8.76], [7.02, 7.79, 5.703], [6.102, 9.796, 12.277], [3.977, 0.988, 11.778], [7.302, 1.797, 8.172], [9.76, 8.669, 9.655], [4.41, 7.724, 5.342], [0.564, 7.515, 6.173], [6.949, 8.452, 12.703], [9.622, 7.086, 5.545], [4.414, 2.258, 5.037], [3.227, 2.107, 10.86], [3.212, 6.208, 11.9], [1.221, 1.483, 8.659], [6.127, 2.892, 8.212], [3.434, 6.524, 5.823], [8.382, 5.849, 13.185], [3.928, 3.719, 7.16], [5.436, 10.142, 5.429], [4.317, 1.161, 7.378], [8.194, 6.815, 6.297], [3.628, 3.622, 5.571], [8.135, 2.38, 6.888], [2.955, 3.454, 11.721], [0.884, 2.815, 6.155], [3.536, 6.479, 7.433], [10.13, 1.428, 8.901], [1.424, 10.497, 6.234], [8.848, 4.271, 8.401], [2.868, 0.084, 5.498], [5.616, 8.594, 5.992], [9.584, 3.279, 10.718], [0.703, 9.109, 5.916], [2.901, 8.02, 15.644], [0.894, 4.981, 11.763], [4.911, 10.084, 9.842], [10.112, 3.799, 6.067], [4.107, 2.556, 9.624], [3.748, 6.166, 8.987], [1.507, 2.741, 7.672], [5.198, 5.632, 9.352], [8.443, 8.611, 12.001], [4.71, 10.061, 11.458], [3.396, 7.606, 9.697], [6.994, 9.202, 19.616], [10.166, 0.896, 19.836], [10.058, 1.158, 22.034], [8.31, 10.541, 21.747], [7.837, 10.272, 17.114], [6.558, 10.219, 23.559], [8.309, 7.818, 21.555], [8.306, 2.568, 21.548], [2.912, 3.378, 16.522], [6.696, 1.404, 19.912], [8.396, 2.204, 18.168], [4.807, 9.072, 23.136], [1.424, 7.663, 17.917], [9.557, 9.069, 19.034], [1.306, 9.074, 23.14], [1.306, 5.295, 21.75], [7.109, 8.44, 14.322], [4.807, 10.542, 21.745], [8.307, 3.819, 23.134], [1.646, 5.722, 14.333], [8.308, 5.293, 21.748], [0.03, 3.421, 19.145], [8.213, 7.445, 19.286], [3.058, 2.526, 23.503], [3.062, 7.778, 23.512], [4.827, 10.188, 15.82], [6.557, 6.407, 22.039], [2.872, 9.21, 19.755], [1.248, 6.844, 16.006], [10.21, 7.562, 15.019], [4.805, 5.294, 21.748], [6.554, 7.779, 23.507], [6.556, 2.527, 23.502], [3.054, 6.542, 19.952], [7.454, 7.331, 17.491], [4.803, 7.819, 21.552], [8.345, 3.839, 15.67], [4.805, 2.568, 21.548], [10.054, 2.525, 23.506], [1.307, 10.543, 21.747], [3.057, 1.158, 22.033], [1.304, 7.821, 21.557], [0.969, 2.707, 16.85], [7.75, 3.387, 19.63], [8.309, 9.071, 23.138], [4.698, 2.051, 19.07], [3.056, 10.22, 23.56], [1.304, 2.57, 21.55], [4.806, 3.819, 23.134], [10.059, 10.218, 23.563], [10.054, 7.776, 23.516], [9.604, 3.66, 17.228], [10.057, 6.409, 22.042], [0.951, 8.524, 19.569], [1.305, 3.821, 23.136], [6.559, 1.156, 22.032], [3.056, 6.409, 22.04], [8.269, 10.702, 18.977], [10.173, 6.735, 19.923], [1.931, 10.72, 17.619], [5.87, 3.773, 19.274], [6.747, 10.039, 15.561], [4.96, 8.946, 19.701], [3.432, 9.436, 17.054], [6.556, 4.967, 23.561], [6.505, 6.591, 19.968], [4.788, 10.601, 18.522], [8.318, 4.864, 18.442], [4.73, 2.618, 17.059], [10.056, 4.966, 23.564], [1.296, 1.727, 18.869], [3.055, 4.967, 23.563], [7.334, 1.109, 14.549], [8.214, 6.293, 15.659], [1.464, 5.234, 19.06], [3.699, 3.665, 14.734], [10.486, 5.456, 16.899], [9.207, 0.375, 11.076], [2.98, 1.2, 19.973], [3.815, 8.826, 11.981], [5.316, 5.782, 18.079], [5.835, 5.465, 15.802], [0.728, 3.666, 13.697], [9.297, 1.968, 14.127], [2.902, 5.311, 16.885], [6.074, 3.179, 15.022], [2.869, 3.206, 18.695], [-0.033, 6.943, 12.743], [5.999, 4.608, 13.063], [4.6, 8.041, 18.001], [4.064, 5.986, 14.315]]}, "run_times": ["melt and quench of 2 cells with the learned potential PET-MAD, 64 runs (163 atoms): 2,840 to 6,545 s each on 4 vCPUs (AMD EPYC, Intel Xeon).", "r²SCAN relaxation, 112 runs (163 atoms): 130 to 1,193 s each on 16 vCPUs (AMD EPYC, Intel Xeon).", "HSE06 single point, 4 runs (163 atoms): 837 to 1,008 s each on 16 vCPUs (Intel Xeon)."]}